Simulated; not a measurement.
{"formula": "Cu2HgSiSe3S", "space_group": "Cm", "property": "effective masses", "method": {"name": "r²SCAN without spin–orbit coupling or phonons, as the bare bands' conductivity masses, averaged over each edge's carriers at 300 K", "program": "The DFT code and BoltzTraP2 26.3.1"}, "notes": ["A carrier's mass is the harmonic mean over directions.", "The distance to the next band is the least at one k-point, among the states within 0.1 eV of the edge.", "A density-of-states mass gives the effective density of states at 300 K, and can lie under the conductivity mass where a band isn't parabolic.", "Spin–orbit coupling on its heavy atoms can change the masses markedly.", "The remaining notes are on the crystal's structure and ground state.", "The ground state's two gaps alone don't show whether spin–orbit coupling has inverted the bands.", "r²SCAN puts Cu's and Ag's filled d levels too high, so such a compound's gap is typically 0.6 to 1.1 eV too narrow, and can close."], "caution": "Some of these results are doubtful; see the notes after them.", "structure": {"cell": {"a": 8.024, "b": 8.051, "c": 6.667, "beta": 126.48}, "sites": [["Cu", "4b", 0, 0.2352, 0], ["Hg", "2a", 0.4994, 0, 0.4876], ["Si", "2a", 1.0001, 0, 0.4773], ["Se", "2a", 0.6431, 0, 0.2123], ["Se", "4b", 0.1288, 0.2204, 0.7509], ["S", "2a", 0.0904, 0, 0.2307]], "relaxed_in": "r²SCAN", "starting_structure": "a calculated one from the Open Quantum Materials Database"}, "values": {"electron_mass_mₑ": 0.12, "electron_masses_by_direction_mₑ": {"along b": 0.1, "at 10° from the normal to the bc plane": 0.11, "at 10° from c": 0.14}, "electron_density_of_states_mass_mₑ": 0.1, "effective_density_of_conduction_states_at_300_K_per_cm3": 8.5e+17, "conduction_bottom_at": "Γ", "distance_to_the_next_conduction_band_eV": 1.65, "hole_mass_mₑ": 0.74, "hole_masses_by_direction_mₑ": {"at 9° from the normal to the bc plane": 0.43, "along b": 0.84, "at 9° from c": 1.9}, "hole_density_of_states_mass_mₑ": 1.6, "effective_density_of_valence_states_at_300_K_per_cm3": 5e+19, "valence_top_at": "Γ", "distance_to_the_next_valence_band_eV": 0.01}, "ground_state": {"method": "r²SCAN", "program": "dft", "energy_above_hull_meV_per_atom": 11, "magnetic_order": "none"}, "notes_on_the_results": {"notes": ["The gap of these bands, 0.37 eV, is well under HSE06's with spin–orbit coupling, 1.04, so a light band's mass is probably too light."], "on_the_method": {"known_error": "These bands' gap is far from HSE06's, which our tests don't cover, and a light band's mass can then be off by a factor of two or more."}}, "run_times": {"this_property": ["r²SCAN single point with band energies (8 atoms, 128 k-points, bands at 86 k-points): 35 s on 4 vCPUs (Intel Xeon).", "r²SCAN single point with band energies, 4 runs (8 atoms, 128 k-points): from 16 s (bands at 295 k-points) to 37 s (bands at 320 k-points) on 16 vCPUs, summing to 94 s.", "BoltzTraP2, band interpolation and Boltzmann transport (8 atoms, 4 bands, 609 irreducible k-points): 6 s on 4 vCPUs (AMD EPYC).", "Together these used 28 vCPU-minutes."]}}